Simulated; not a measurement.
{"formula": "Ag3VSe3S", "space_group": "R3m", "property": "lattice thermal conductivity", "of": {"temperature_K": 300}, "method": {"name": "the phonons' Boltzmann equation with three-phonon, four-phonon and isotope scattering, and wave-like tunnelling between branches, on forces from r²SCAN+rVV10", "program": "The DFT code, phono3py 4.13 and FourPhonon 1.3, with our own scripts for the force constants", "known_error": "In our test of r²SCAN near 300 K on 7 crystals with such strongly damped phonons, it was typically a factor of 1.4 from the measured value, and mostly too low."}, "notes": ["Se and S are ordered here on sites with like surroundings, over which a real sample may mix them at random. The conductivity is the ordered model's. Scattering by disorder is left out, so the disordered alloy's may be several times lower, above all where it mixes unlike masses.", "The conductivity is a mean over directions, for the perfect lattice as it is at 0 K, whether or not that survives to this temperature.", "The force constants were fitted to the forces in 170 randomly displaced supercells, with Born charges found by perturbation theory with r²SCAN.", "The strongest bonds set the cubic forces' share, which says little of a loosely held atom.", "The carriers' medians are weighted by the heat that each mode carries, and that of the free path needn't be the product of the other two. These medians follow whichever modes still carry the heat, so more scattering can raise them.", "Branches are counted from the lowest at each wavevector.", "The phonons' mesh has 1,701 wavevectors, and a listed mode's share of the heat is that of all its equivalent wavevectors together. The modes nearest Γ also stand for the longer waves that the mesh misses, so their shares, and those of the lowest frequencies, depend on the mesh. The four-phonon rates are sampled at random, so the lifetime and share of a mode that is scattered mostly that way can be far off.", "Tunnelling between branches is in the conductivity, and is left out of the shares of the heat and of the medians.", "Wavevectors q are in the reciprocal axes of the conventional cell.", "The remaining notes are on the crystal's structure and ground state.", "r²SCAN+rVV10 puts Cu's and Ag's filled d levels too high, so such a compound's gap is typically 0.6 to 1.1 eV too narrow, and can close."], "caution": "Some of these results are doubtful; see the notes after them.", "structure": {"cell": {"a": 8.378, "c": 10.852}, "sites": [["Ag", "9b", 0.1674, 0.8326, 0], ["V", "3a", 0, 0, 0.1655], ["Se", "9b", 0.1562, 0.8438, 0.2374], ["S", "3a", 0, 0, 0.9614]], "relaxed_in": "r²SCAN+rVV10", "starting_structure": "a calculated one from the Open Quantum Materials Database"}, "values": {"conductivity_W_per_m_K": 1.1, "conductivity_by_axis_W_per_m_K": {"a": 1.0, "b": 1.0, "c": 1.4}, "isotopically_pure_conductivity_W_per_m_K": 1.1, "conductivity_in_100_nm_grains_W_per_m_K": 0.77, "conductivity_by_axis_within_one_100_nm_grain_W_per_m_K": {"a": 0.72, "b": 0.72, "c": 0.88}, "frequency_below_which_heat_is_carried_in_100_nm_grains_cm-1": {"50%": 22, "90%": 54}, "percent_of_heat_by_the_lowest_three_branches_in_100_nm_grains": 68, "lattice_thermal_diffusivity_mm2_per_s": 0.81, "isochoric_heat_capacity_MJ_per_m3_K": 1.41, "heat_carriers": {"median_free_path_nm": 37, "median_speed_km_per_s": 1.5, "median_lifetime_ps": 21, "percent_of_heat_capacity_that_carries_half_the_heat": 0.56}, "frequency_below_which_heat_is_carried_cm-1": {"50%": 17, "90%": 49}, "percent_of_heat_by_frequency_cm-1": {"0 to 10": 17, "10 to 20": 41, "20 to 30": 19, "30 to 40": 6, "40 to 50": 7, "50 to 60": 5, "over 60": 5}, "percent_of_heat_by_branch": {"1": 24, "2": 34, "3": 20, "4": 5, "5": 6, "6": 7, "7 to 24": 4}, "modes_that_carry_the_most_heat": [{"branch": 2, "at": "q = (1/9, 0, 0)", "equivalent_wavevectors": 6, "frequency_cm-1": 8, "speed_km_per_s": 1.9, "lifetime_ps": 130, "percent_of_heat": 5.5}, {"branch": 3, "at": "q = (1/9, 0, 0)", "equivalent_wavevectors": 6, "frequency_cm-1": 13, "speed_km_per_s": 2.7, "lifetime_ps": 61, "percent_of_heat": 5.4}, {"branch": 3, "at": "q = (0, 0, 1/7)", "equivalent_wavevectors": 2, "frequency_cm-1": 12, "speed_km_per_s": 2.6, "lifetime_ps": 160, "percent_of_heat": 4.1}, {"branch": 1, "at": "q = (1/9, 0, 0)", "equivalent_wavevectors": 6, "frequency_cm-1": 6, "speed_km_per_s": 1.5, "lifetime_ps": 110, "percent_of_heat": 3.1}, {"branch": 2, "at": "q = (1/9, 1/9, 1/7)", "equivalent_wavevectors": 12, "frequency_cm-1": 13, "speed_km_per_s": 1.9, "lifetime_ps": 50, "percent_of_heat": 2.9}, {"branch": 3, "at": "q = (0, 1/9, 1/7)", "equivalent_wavevectors": 6, "frequency_cm-1": 18, "speed_km_per_s": 2.5, "lifetime_ps": 42, "percent_of_heat": 2.6}, {"branch": 1, "at": "q = (0, 1/9, 1/7)", "equivalent_wavevectors": 6, "frequency_cm-1": 8, "speed_km_per_s": 1.5, "lifetime_ps": 110, "percent_of_heat": 2.5}, {"branch": 2, "at": "q = (1/9, 0, 1/7)", "equivalent_wavevectors": 6, "frequency_cm-1": 7, "speed_km_per_s": 1.1, "lifetime_ps": 170, "percent_of_heat": 1.9}], "heat_capacity_weighted_anharmonic_linewidth_percent_of_frequency": 4.2, "that_linewidth_without_four_phonon_scattering_percent": 2.4, "cubic_forces_at_classical_thermal_displacements_percent_of_harmonic": 22, "four_phonon_percent_of_heat_carrying_phonons_scattering": 45, "tunnelling_percent_of_conductivity": 7}, "ground_state": {"method": "r²SCAN+rVV10", "program": "dft", "energy_above_hull_meV_per_atom": 92, "magnetic_order": "none"}, "notes_on_the_results": {"notes": ["The conductivity would be 99% higher without four-phonon scattering, and 1% lower in the relaxation-time approximation. The rise without four-phonon scattering is more than those collisions' share suggests, partly since it rests on modes with little other scattering, which are sampled coarsely.", "Our own correction for the longest sound waves, which phono3py's mesh samples poorly, gives 13% of the conductivity.", "The grains' walls are taken to scatter every phonon. The conductivity in grains includes 0.08 W/(m K) of tunnelling, which was calculated again with the walls' scattering added to the modes' widths. The values by axis within one grain include tunnelling.", "Tunnelling isn't calculated again for the mean values without four-phonon scattering and with one isotope of each element, but is held at 0.08 W/(m K).", "By the fitted force constants, the lowest optical mode at Γ is 28 cm⁻¹, moving the atoms mostly perpendicular to c, with 71% of its kinetic energy on Ag and 29% on Se; and the lowest mode of the waves that double the cell, at q = (1/2, 0, 1/2), is 13 cm⁻¹, moving the atoms mostly perpendicular to c, with 57% of its kinetic energy on Ag and 31% on Se. Under 40 cm⁻¹ the fit can be off by tens of cm⁻¹, and can hide a weak instability. A mode can be low because its atoms are heavy, so these shares needn't show which atom is held most loosely.", "At 300 K its phonons are strongly damped. Heat then also shifts their frequencies, which is left out, and can change the value by a third or more.", "A separate calculation of its harmonic spectrum, by frozen waves, found no imaginary mode at its own wavevectors."]}, "run_times": {"this_property": ["Drawing of randomly displaced supercells: 1 s on 4 vCPUs (AMD EPYC).", "r²SCAN+rVV10 single point, 136 runs: from 6 s (40 atoms, 4 k-points) to 25 s (40 atoms, 18 k-points) on 16 vCPUs, summing to 27 min.", "r²SCAN+rVV10 single point, 38 runs: from 12 s (24 atoms, 2×2×2 k-mesh) to 29 s (32 atoms, 6 k-points) on 4 vCPUs (AMD EPYC), summing to 13 min.", "r²SCAN DFPT permittivity and Born charges with their ground state (8 atoms, 108 k-points, further k-points of its own for the field's response): 18 s on 16 vCPUs (AMD EPYC).", "phono3py and FourPhonon, phonon Boltzmann transport with three-phonon scattering and randomly sampled four-phonon processes, after a fit of force constants to given forces (8 atoms, 1,701 three-phonon q-points): 3.4 min on 16 vCPUs (AMD EPYC).", "Together these used 9.0 vCPU-hours."]}}